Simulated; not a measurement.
{"formula": "Lu11Y5O24", "space_group": "C2", "property": "band gap under pressure", "method": {"name": "r²SCAN, from cells of slightly less and more volume with the shape and atoms relaxed, at 0 K", "program": "dft", "known_error": "In our tests of r²SCAN on nine mostly stiff crystals without moments, the gap's dE/d ln V was on average 1.0 eV from the measured one and its dE/dP 7 meV per GPa, though a soft crystal's error per GPa can be many times that."}, "notes": ["The remaining notes are on the crystal's structure and ground state.", "The gap in r²SCAN is typically 20 to 30% too narrow, by our tests."], "structure": {"cell": {"a": 14.745, "b": 10.435, "c": 10.433, "beta": 134.96}, "sites": [["Lu", "2a", 0, 0, 0], ["Lu", "2a", 0, 0.5003, 0], ["Lu", "2b", 0, 0.4363, 0.5], ["Lu", "4c", 0.0318, 0.219, 0.7824], ["Lu", "4c", 0.0324, 0.7177, 0.2821], ["Lu", "4c", 0.2493, 0.4687, 0.0307], ["Lu", "4c", 0.2495, 0.4681, 0.5318], ["Y", "2b", 0, 0.9371, 0.5], ["Y", "4c", 0.2494, 0.2176, 0.2493], ["Y", "4c", 0.2491, 0.7194, 0.2482], ["O", "4c", 0.1065, 0.3486, 0.0071], ["O", "4c", 0.1066, 0.5877, 0.5071], ["O", "4c", 0.1064, 0.8488, 0.2059], ["O", "4c", 0.1088, 0.0901, 0.7104], ["O", "4c", 0.1187, 0.6183, 0.9756], ["O", "4c", 0.1195, 0.1182, 0.2631], ["O", "4c", 0.1196, 0.3175, 0.4768], ["O", "4c", 0.1208, 0.8172, 0.766], ["O", "4c", 0.1502, 0.0747, 0.0201], ["O", "4c", 0.15, 0.3626, 0.7804], ["O", "4c", 0.151, 0.5749, 0.2811], ["O", "4c", 0.1527, 0.8593, 0.5208]], "relaxed_in": "r²SCAN", "starting_structure": "a guess, made by putting other elements into another crystal's structure, and relaxing or resizing it with learned potentials"}, "values": {"gap_slope_with_pressure_meV_per_GPa": 18.9, "gap_slope_with_log_volume_eV": -3.02, "least_direct_gap_slope_with_log_volume_eV": -3.02, "hydrostatic_bulk_modulus_GPa": 160}, "ground_state": {"method": "r²SCAN", "program": "dft", "energy_above_hull_meV_per_atom": 2, "band_gap_eV": 4.34, "magnetic_order": "none"}, "notes_on_the_results": {"notes": ["With 2% less and more volume (steps of 0.02 in ln V), and the shape and atoms relaxed, the pressure changes by +3.33 and −3.06 GPa, which is a bulk modulus of 160 GPa. Each 1% of volume changes a by 0.34%, b by 0.32% and c by 0.34%, and the angles too.", "The r²SCAN gap changes by +59 meV when squeezed and by −61 meV when stretched, so dE/d ln V is −3.02 eV and dE/dP is 18.9 meV per GPa.", "The gap stays direct, so the least direct gap has nearly the same slope."]}, "run_times": {"this_property": ["r²SCAN relaxation in a fixed cell, 7 runs (40 atoms, 4×4×4 k-mesh): from 49 s (4 steps) to 2.6 min (5 steps) on 16 vCPUs, summing to 9.8 min.", "r²SCAN single point with band energies, 3 runs (40 atoms, 24 k-points, bands at 14 k-points): 11 to 43 s each on 16 vCPUs, summing to 89 s.", "Together these used 3.0 vCPU-hours."]}}